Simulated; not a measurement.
{"formula": "Ca2Sc2Pb2O", "space_group": "I4/mmm", "property": "band gap", "method": {"name": "HSE06, without phonons or spin–orbit coupling, but for the values that name the coupling", "program": "dft", "known_error": "In our tests HSE06 closed several narrow gaps, of up to 0.3 eV, and an optical one of 0.75 eV. A zero can also be false where the real crystal has a lower symmetry."}, "notes": ["The calculation keeps the crystal's symmetry, so it could miss a gap that needs orbitals or charges to order, or atoms to pair."], "values": {"band_gap_eV": 0.0, "band_gap_with_spin_orbit_eV": 0.0}, "structure": {"cell": {"a": 4.476, "c": 16.405}, "sites": [["Ca", "4e", 0, 0, 0.1674], ["Sc", "4c", 0, 0.5, 0], ["Pb", "4e", 0, 0, 0.37], ["O", "2a", 0, 0, 0]], "relaxed_in": "r²SCAN", "starting_structure": "a calculated one from the Alexandria database"}, "ground_state": {"method": "r²SCAN", "program": "dft", "energy_above_hull_meV_per_atom": 0, "band_gap_eV": 0.0, "band_gap_with_spin_orbit_eV": 0.0, "magnetic_order": "none"}, "notes_on_the_results": {"notes": ["The valence and conduction bands overlap, by at least 0.45 eV.", "When HSE06 is made self-consistent with spin–orbit coupling, any gap is still under 0.05 eV."]}, "run_times": {"this_property": ["HSE06 single point with band energies (7 atoms, 147 k-points, bands at 6 k-points): 2.7 min on 16 vCPUs (Intel Xeon Platinum 8259CL).", "HSE06+SOC single point with band energies (7 atoms, 147 k-points, bands at 1 k-point): 2.2 min on 16 vCPUs (Intel Xeon).", "Together these used 78 vCPU-minutes."]}}